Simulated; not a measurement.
{"property": "formation energy and charge levels of a defect in a 2D semiconductor or insulator", "host": "monolayer h-BN (honeycomb)", "formula": "BN", "defect": "Si on a site of N beside a vacancy on a site of N", "symbol": "Si_N–v_N", "series": ["Atoms on a site of N, beside a vacancy on a site of N, in monolayer h-BN, with what is put in changing", "Monolayers with Si on the site of an anion beside a vacancy on the site of an anion, with the host changing"], "method": "Plane-wave PAW DFT in our DFT code, on a free-standing monolayer that repeats only in its plane, with no symmetry and no vibrations. r²SCAN+rVV10 made 85 rough relaxations in a cell of 50 sites at one k-point, from different sites, remade bonds, random moves and net spins, and from the lowest neutral shapes among 120 relaxations in a learned potential. The search had no starts from the learned potential PET-MAD. In 3,051 other cases its starts gave a neutral form over 0.1 eV (4% of a typical gap) below the other first starts' in 1.0%, and such a form of another defect in 2.4%. That test covered only neutral states. r²SCAN+rVV10 relaxed the lowest few at each charge in the main cell of 162 sites at Γ, and HSE06, which has no dispersion here, relaxed the lowest few of those, and each charge's shape at the next. r²SCAN+rVV10 also tried HSE06's lowest. rev-vdW-DF2 relaxed only r²SCAN+rVV10's lowest, or failing that HSE06's. Each of these three functionals has its own lattice, which is held. Forces were brought under 0.025 eV/Å. The charges from −2 to +2 were tried. The screened hybrid is a single point on HSE06's structure. It is r²SCAN with a share of exact exchange that follows the sheet's calculated screening, from 18% at short range to 100% at long range. Spin–orbit coupling is only in the values that name it, which are single points with any moment along the normal. Each listed charge's lowest state in the main cell was tested by our DFT code's search for lower electronic states. A charged cell is corrected to a lone defect by our own form of the dielectric-slab correction (after Komsa and others, Phys. Rev. X 4, 031044), with r²SCAN+rVV10's static polarisabilities and the far atoms' potentials.", "lab_check_and_known_error": "This kind missed its lab check for levels, sites and ionisation energies, and passed it for the type of doping. The levels were measured by tunnelling in Mo and W dichalcogenides on substrates, while these sheets are free, and are themselves uncertain by 0.1 to 0.35 eV. With spin–orbit shifts added, HSE06's one-electron levels missed 21 measured depths by 0.30 eV on average (14% of the gap, against a mark of 10%), mostly by being shallower, and ordered 87% of clearly different pairs rightly. Its charge transition levels missed 12 by 0.29 eV (15%), the screened hybrid's by 0.27 (14%), and both ordered only 55% rightly. HSE06 had the measured type of doping in 24 of 26 cases, and the site, shape or spin in 10 of 14, some of them measured on thicker crystals, and two hosts' ionisation energies missed by 3% on average. Before doubtful measurements were set aside those were 25 of 29, 10 of 15 and, for three hosts, 6%. No formation energy was checked against a measurement. In r²SCAN+rVV10, and mostly in Mo and W dichalcogenides, a cell about twice as large moved formation energies and levels by 0.02 eV on average (under 1% of the mean energy or gap), though a shallow carrier's can move by 0.2. In that functional VASP repeated 49 formation energies to 0.02 eV on average (0.7% of their mean size), and 99 levels to under 0.01 eV (0.3% of the gap). In 59 cases from across this kind, a search with three times the starts found an HSE06 state that was over 0.1 eV lower (4% of a typical gap) at 10 of 195 charges, by up to 0.85 eV, though at none in a Mo or W dichalcogenide.", "definitions": "A defect counts as named while its guests stay near their sites and no other atom leaves its own by most of a bond. Other defects of the same atoms, such as swaps, weren't searched in full. Charge transition levels are thermodynamic, between the lowest shapes and spins found at each charge, and include the weakly screened energy of charging a sheet in vacuum. Of the band gaps, only the screened hybrid's and G₀W₀'s have that energy too, so a level just beyond another method's edge (a negative depth) can be inside a free sheet's gap. The screened hybrid's depths can be a few tenths of an eV too large, as its gap is mostly wider than G₀W₀'s and lacks spin–orbit coupling. A substrate or a dielectric would narrow the gap, and make donors and acceptors shallower. A carrier spreads over the cell if its mean weight on the outer half of the atoms is over 60% of that on all. A charge that is only such a carrier isn't counted, and a method that doesn't hold a charge has no value for its levels. A defect that is positive at mid-gap acts as a donor, and one that is negative as an acceptor, while a neutral one may still be a deep trap. There two charges are given where a level lies within 0.1 eV, and a neutral defect's spread carrier counts as given up. The screening length is 2π times the in-plane polarisability. One-electron levels are Kohn–Sham eigenvalues above that method's valence band, aligned by the far atoms with no charge correction. They're among the ten bands on either side of the last filled one, less those that spread over the cell. Without spin or spin–orbit coupling each holds two electrons. HSE06's solid reservoirs have r²SCAN+rVV10's cells, which are scaled to its own minimum unless they hold layers, chains or molecules. In a limit that is rich in one of the host's elements, the monolayer sets the other's, and no further compound is considered. A method in which the monolayer is unstable against its elements has no such limits. Heights count from the bent sheet, and nearest atoms are in Å from the defect's middle, with z along the normal. Moments are Hirshfeld's. A small v is a vacancy.", "notes": ["The bottom of this sheet's conduction band is a weakly bound state near the vacuum level, so depths from it are less sure.", "In HSE06 and r²SCAN+rVV10 neutral Si_N–v_N is metastable, since the same atoms are lower as another defect, which is described at the end. No barrier between them was calculated, and no other neutral value is of that form.", "Si_N–v_N(+1) bends or strains the whole cell, so its energy depends on the cell's size.", "Si_N–v_N(-1) bends or strains the whole cell, so its energy depends on the cell's size.", "Si_N–v_N(-2) bends or strains the whole cell, so its energy depends on the cell's size.", "In the screened hybrid the charge -2 is stable over less than 0.15 eV, which is within the method's error."], "host_values": {"lattice_constants_Å": {"HSE06": [2.495], "r²SCAN+rVV10": [2.499], "rev-vdW-DF2": [2.509]}, "bonds_in_HSE06_Å": {"B–N": [1.44]}, "band_gap_eV": {"HSE06": 5.67, "screened hybrid": 7.72, "r²SCAN+rVV10": 5.21, "rev-vdW-DF2": 4.36, "r²SCAN+rVV10 with spin–orbit coupling": 5.21, "G₀W₀ from r²SCAN, on HSE06's structure": 7.34}, "valence_band_from_the_vacuum_eV": {"HSE06": -6.57, "screened hybrid": -7.85, "r²SCAN+rVV10": -6.04, "rev-vdW-DF2": -5.97, "r²SCAN+rVV10 with spin–orbit coupling": -6.04}, "static_screening_length_in_r²SCAN+rVV10_Å": 8.6, "formation_energy_eV_per_formula_unit": {"HSE06": -2.67, "r²SCAN+rVV10": -2.69, "rev-vdW-DF2": -2.55}}, "formation_energy_when_neutral_eV": {"caution": "Some of these results are doubtful; see the notes after them.", "from diamond-structure Si and N₂ gas": {"HSE06": 13.15, "r²SCAN+rVV10": 13.26, "rev-vdW-DF2": 12.65}, "on the two limits": "They are lower bounds, since a guest's own compounds with the host's elements may form first, which can raise them by several eV.", "B-rich, with Si from diamond-structure Si": {"HSE06": 7.81, "r²SCAN+rVV10": 7.89, "rev-vdW-DF2": 7.55}, "N-rich, with Si from diamond-structure Si": {"HSE06": 13.15, "r²SCAN+rVV10": 13.26, "rev-vdW-DF2": 12.65}, "notes_on_the_results": {"caution": ["At the charge 0 the same atoms were 0.5 eV lower as another defect, in HSE06, which isn't counted. The defect bends or strains the whole cell, so its energies depend on the cell's size, and a substrate would change them."]}}, "energy_to_part_it_into_its_two_neutral_defects_eV": {"HSE06": 2.58, "r²SCAN+rVV10": 2.48, "rev-vdW-DF2": 2.54}, "charge_with_the_Fermi_level_at_mid_gap": {"HSE06": "0", "screened hybrid": "0", "r²SCAN+rVV10": "0", "rev-vdW-DF2": "0"}, "charges_stable_within_the_gap": {"HSE06": [1, 0, -1], "screened hybrid": [1, 0, -1, -2]}, "charge_transition_levels": [{"transition": "(+2/+1)", "from_the_vacuum_eV": {"HSE06": -7.99, "screened hybrid": -8.29, "r²SCAN+rVV10": -7.92, "rev-vdW-DF2": -7.79, "r²SCAN+rVV10 with spin–orbit coupling": -7.92}, "above_the_valence_band_eV": {"HSE06": -1.42, "screened hybrid": -0.45, "r²SCAN+rVV10": -1.88, "rev-vdW-DF2": -1.81, "r²SCAN+rVV10 with spin–orbit coupling": -1.88}, "below_the_conduction_band_eV": {"HSE06": 7.09, "screened hybrid": 8.17, "r²SCAN+rVV10": 7.08, "rev-vdW-DF2": 6.18, "r²SCAN+rVV10 with spin–orbit coupling": 7.08}}, {"transition": "(+1/0)", "caution": "Some of these results are doubtful; see the notes after them.", "from_the_vacuum_eV": {"HSE06": -5.84, "screened hybrid": -5.84, "r²SCAN+rVV10": -5.81, "rev-vdW-DF2": -6.0, "r²SCAN+rVV10 with spin–orbit coupling": -5.81}, "above_the_valence_band_eV": {"HSE06": 0.72, "screened hybrid": 2.0, "r²SCAN+rVV10": 0.23, "rev-vdW-DF2": -0.03, "r²SCAN+rVV10 with spin–orbit coupling": 0.23}, "below_the_conduction_band_eV": {"HSE06": 4.94, "screened hybrid": 5.72, "r²SCAN+rVV10": 4.97, "rev-vdW-DF2": 4.39, "r²SCAN+rVV10 with spin–orbit coupling": 4.98}, "notes_on_the_results": {"caution": ["At the charge 0 the same atoms were 0.5 eV lower as another defect, in HSE06, which isn't counted."]}}, {"transition": "(0/-1)", "caution": "Some of these results are doubtful; see the notes after them.", "from_the_vacuum_eV": {"HSE06": -2.42, "screened hybrid": -2.45, "r²SCAN+rVV10": -2.46, "rev-vdW-DF2": -2.69, "r²SCAN+rVV10 with spin–orbit coupling": -2.46}, "above_the_valence_band_eV": {"HSE06": 4.15, "screened hybrid": 5.4, "r²SCAN+rVV10": 3.58, "rev-vdW-DF2": 3.29, "r²SCAN+rVV10 with spin–orbit coupling": 3.58}, "below_the_conduction_band_eV": {"HSE06": 1.52, "screened hybrid": 2.32, "r²SCAN+rVV10": 1.62, "rev-vdW-DF2": 1.08, "r²SCAN+rVV10 with spin–orbit coupling": 1.62}, "notes_on_the_results": {"caution": ["At the charge 0 the same atoms were 0.5 eV lower as another defect, in HSE06, which isn't counted. At the charge -1 the same atoms were 0.8 eV lower as another defect, in r²SCAN+rVV10's rough search, which isn't counted."]}}, {"transition": "(-1/-2)", "caution": "Some of these results are doubtful; see the notes after them.", "from_the_vacuum_eV": {"HSE06": -0.23, "screened hybrid": -0.2, "r²SCAN+rVV10": -0.27, "rev-vdW-DF2": -0.58, "r²SCAN+rVV10 with spin–orbit coupling": -0.26}, "above_the_valence_band_eV": {"HSE06": 6.34, "screened hybrid": 7.65, "r²SCAN+rVV10": 5.78, "rev-vdW-DF2": 5.4, "r²SCAN+rVV10 with spin–orbit coupling": 5.78}, "below_the_conduction_band_eV": {"HSE06": -0.67, "screened hybrid": 0.07, "r²SCAN+rVV10": -0.57, "rev-vdW-DF2": -1.03, "r²SCAN+rVV10 with spin–orbit coupling": -0.57}, "notes_on_the_results": {"caution": ["In rev-vdW-DF2 electrons reach far into the cell's vacuum, so that state may not be bound. At the charge -1 the same atoms were 0.8 eV lower as another defect, in r²SCAN+rVV10's rough search, which isn't counted."]}}], "agreement_of_the_methods": "HSE06, r²SCAN+rVV10 and rev-vdW-DF2 agree on the sign of the formation energy from the elements, and span 0.61 eV, or 5% of the largest. HSE06, screened hybrid, r²SCAN+rVV10 and rev-vdW-DF2 agree on its charge at mid-gap. From the vacuum, the 4 functionals' (+2/+1) levels span 0.50 eV, or 9% of HSE06's gap. From the vacuum, the 4 functionals' (+1/0) levels span 0.19 eV, or 3% of HSE06's gap. From the vacuum, the 4 functionals' (0/-1) levels span 0.27 eV, or 5% of HSE06's gap. From the vacuum, the 4 functionals' (-1/-2) levels span 0.38 eV, or 7% of HSE06's gap.", "states": [{"charge": 2, "method": "HSE06", "net_spin_μB": 0, "structure": "One Si lies 1.49 Å along the normal and 0.50 Å sideways from a site of N, with 2 B at 2.03 and 2.10 Å. From it, that site's other neighbours are 1 B at 2.41 Å. A site of N is empty, and around it B–B is 2.02, 2.12 and 2.52 Å, against 2.50 Å in the perfect sheet. The two sites are 2.50 Å apart. The sheet bends by 0.4 Å across the cell.", "Bader_charges_e": ["Si +1.01"], "one_electron_levels_in_the_gap_eV": {"HSE06": ["1.65: empty, 45% on B, 33% on Si, 23% on N", "2.04: empty, 61% on B, 20% on N, 20% on Si", "2.69: empty, 60% on B, 22% on Si, 18% on N", "3.40: empty, 70% on B, 19% on N, 10% on Si", "4.70: empty, 71% on B, 19% on N, 10% on Si", "4.96: empty, 68% on B, 21% on N, 11% on Si", "5.14: empty, 74% on B, 24% on N", "5.37: empty, 71% on B, 26% on N", "5.53: empty, 70% on B, 24% on N, 6% on Si"], "r²SCAN+rVV10 with spin–orbit coupling": ["0.76 (×2): empty", "1.23 (×2): empty", "2.09 (×2): empty", "2.62 (×2): empty", "4.02 (×2): empty", "4.27 (×2): empty", "4.40 (×2): empty", "4.64 (×2): empty", "4.78 (×2): empty", "4.98 (×2): empty"]}, "charge_correction_eV": 3.49, "nearest_atoms": ["Si 0.38 -0.39 1.60", "B -1.06 0.34 0.37", "B 0.36 1.90 0.18", "B 1.74 -0.31 0.00", "B 0.56 -2.33 0.18", "B -2.15 1.99 -0.05", "N -2.05 -0.68 0.13", "N 1.58 1.13 0.12", "N -0.74 -2.88 0.26", "N 0.36 3.31 0.22", "N -2.09 3.39 0.01", "N 1.74 -3.04 0.00", "N 2.95 -0.93 -0.24", "N -3.36 1.31 -0.23", "B -2.02 -2.18 0.20", "B -0.86 4.12 0.14", "B -3.37 -0.11 -0.11", "B 3.00 -2.38 -0.17"], "next_states_found": [{"higher_by_eV": {"HSE06": 0.41}, "net_spin_μB": 0, "structure": "One B lies 0.45 Å along the normal and 0.70 Å sideways from a site of B, with 1 N at 1.43 Å, 1 B at 1.82 Å and 1 Si at 1.98 Å. One Si lies 0.73 Å along the normal and 0.27 Å sideways from a site of N, with 3 B at 1.91, 1.94 and 1.98 Å. A site of N is empty, and around it B–B is 3.12 Å, against 2.50 Å in the perfect sheet. The sheet bends by 1.3 Å across the cell."}]}, {"charge": 1, "method": "HSE06", "net_spin_μB": 1, "structure": "One Si lies 1.14 Å along the normal and 0.26 Å sideways from a site of N, with 3 B at 1.92, 1.97 and 1.99 Å. A site of N is empty, and around it B–B is 1.94, 2.60 and 2.76 Å, against 2.50 Å in the perfect sheet. The two sites are 2.50 Å apart. The sheet bends by 0.8 Å across the cell.", "largest_moments_μB": ["Si 0.65", "B 0.09", "B 0.06", "B 0.06"], "Bader_charges_e": ["Si +1.73"], "one_electron_levels_in_the_gap_eV": {"HSE06": ["2.80: up, empty, 77% on B, 18% on N, 5% on Si", "4.03: up, empty, 77% on B, 18% on N", "4.83: up, empty, 71% on B, 16% on N, 14% on Si", "5.42: up, empty, 70% on B, 22% on N, 8% on Si", "5.62: up, empty, 72% on B, 26% on N", "2.01: down, empty, 45% on B, 41% on Si, 14% on N", "3.03: down, empty, 72% on B, 16% on N, 12% on Si", "4.11: down, empty, 77% on B, 19% on N", "5.17: down, empty, 69% on B, 17% on N, 14% on Si", "5.57: down, empty, 71% on B, 24% on N, 5% on Si", "5.65: down, empty, 68% on B, 31% on N"], "r²SCAN+rVV10 with spin–orbit coupling": ["1.27: empty", "2.01: empty", "2.24: empty", "3.32: empty", "3.39: empty", "4.08: empty", "4.46: empty", "4.65: empty", "4.81: empty", "4.91: empty", "4.94: empty", "5.04: empty", "5.12: empty", "5.15: empty", "5.20 (×3): empty"]}, "charge_correction_eV": 0.88, "nearest_atoms": ["Si 0.32 -0.58 1.80", "B -1.14 0.36 0.82", "B -2.08 2.00 0.37", "B 0.68 2.17 0.45", "B 0.42 -2.38 1.00", "B 1.92 0.04 0.93", "N -2.02 3.45 0.34", "N -2.07 -0.68 0.42", "N 0.46 3.51 0.32", "N -3.33 1.37 0.13", "N -0.81 -2.96 0.56", "N 1.80 1.40 0.44", "N 1.71 -2.97 0.76", "N 3.03 -0.77 0.62", "B -0.81 4.23 0.31", "B -2.03 -2.18 0.42", "B -3.35 -0.06 0.15", "B 2.97 -2.23 0.65"]}, {"charge": 0, "method": "HSE06", "net_spin_μB": 0, "structure": "One Si lies 1.60 Å along the normal and 0.14 Å sideways from a site of N, with 3 B at 1.84, 2.01 and 2.08 Å. A site of N is empty, and around it B–B is 2.08, 2.92 and 2.98 Å, against 2.50 Å in the perfect sheet. The two sites are 2.49 Å apart. The sheet bends by 0.8 Å across the cell.", "Bader_charges_e": ["Si +1.23"], "one_electron_levels_in_the_gap_eV": {"HSE06": ["0.24: filled, 38% on N, 34% on B, 28% on Si", "0.53: filled, 47% on B, 34% on Si, 19% on N", "0.77: filled, 42% on B, 36% on Si, 22% on N", "4.77: empty, 79% on B, 18% on N", "5.15: empty, 62% on B, 26% on Si, 12% on N", "5.52: empty, 73% on B, 18% on N, 9% on Si"], "r²SCAN+rVV10 with spin–orbit coupling": ["0.21 (×2): filled", "0.43 (×2): filled", "0.65 (×2): filled", "3.96 (×2): empty", "4.43 (×2): empty", "4.73 (×2): empty"]}, "nearest_atoms": ["Si 0.50 -0.67 2.26", "B -1.90 2.18 0.22", "B 0.18 2.18 0.23", "B 1.63 0.07 0.78", "B -0.96 -0.42 1.16", "B 0.32 -2.31 0.99", "N -3.19 1.42 0.22", "N 1.47 1.44 0.29", "N 2.82 -0.72 0.43", "N -2.08 3.60 0.15", "N 0.34 3.60 0.07", "N -2.11 -0.82 0.52", "N 1.59 -2.93 0.64", "N -0.90 -2.99 0.58", "B -3.30 -0.03 0.28", "B 2.82 -2.17 0.49", "B -0.87 4.36 0.07", "B -2.13 -2.27 0.41"], "next_states_found": [{"higher_by_eV": {"HSE06": 0.31}, "net_spin_μB": 0, "structure": "One Si lies 1.19 Å along the normal and 0.38 Å sideways from a site of N, with 3 B at 1.92 and 2.00 (×2) Å. A site of N is empty, and around it B–B is 1.80, 2.14 and 2.66 Å, against 2.50 Å in the perfect sheet. The two sites are 2.50 Å apart. Of the host's atoms, these have drawn together: B–B from 2.50 to 1.80 Å. The sheet bends by 0.7 Å across the cell."}]}, {"charge": -1, "method": "HSE06", "net_spin_μB": 1, "structure": "One B lies 0.32 Å along the normal and 0.71 Å sideways from a site of N, with 1 N at 1.68 Å, 2 B at 1.71 and 1.92 Å and 1 Si at 2.06 Å. One Si lies 1.31 Å along the normal and 0.40 Å sideways from a site of N, with 3 B at 1.93, 2.01 and 2.06 Å. A site of B is empty. The sheet bends by 0.6 Å across the cell.", "largest_moments_μB": ["Si 0.33", "B 0.16", "B 0.14", "B 0.08", "B 0.06"], "Bader_charges_e": ["B +0.03", "Si +1.31"], "one_electron_levels_in_the_gap_eV": {"HSE06": ["0.13: up, filled, 86% on N, 14% on B", "0.30: up, filled, 81% on N, 17% on B", "1.07: up, filled, 64% on B, 19% on N, 17% on Si", "1.70: up, filled, 44% on B, 37% on Si, 19% on N", "2.02: up, filled, 50% on B, 29% on Si, 21% on N", "3.05: up, filled, 56% on B, 30% on Si, 13% on N", "0.02: down, filled, 82% on N, 17% on B", "0.15: down, filled, 86% on N, 14% on B", "0.35: down, filled, 81% on N, 17% on B", "1.20: down, filled, 63% on B, 19% on N, 18% on Si", "2.03: down, filled, 48% on B, 31% on Si, 21% on N", "2.39: down, filled, 51% on B, 34% on Si, 14% on N", "4.40: down, empty, 61% on B, 26% on Si, 12% on N"], "r²SCAN+rVV10 with spin–orbit coupling": ["0.03 (×2): filled", "0.15 (×2): filled", "0.29: filled", "0.34: filled", "1.05: filled", "1.14: filled", "1.58: filled", "1.96 (×2): filled", "2.20: filled", "2.74: filled", "3.68: empty"]}, "charge_correction_eV": 0.95, "nearest_atoms": ["B -0.64 0.54 0.56", "Si 0.66 -0.58 1.70", "N -1.63 -0.75 0.13", "B 0.82 1.72 0.12", "B -1.75 1.83 0.46", "B 0.79 -2.37 0.79", "B 2.25 -0.13 0.71", "B -1.61 -2.21 0.14", "N 0.78 3.22 0.11", "N -0.41 -3.03 0.30", "B -2.94 -0.18 0.05", "N -1.70 3.30 0.42", "N 2.15 1.18 0.10", "N -3.02 1.24 0.15", "N 2.08 -3.08 0.64", "N 3.42 -0.93 0.47", "B -0.44 3.99 0.26", "B 3.34 -2.37 0.53"]}, {"charge": -2, "method": "HSE06", "net_spin_μB": 0, "structure": "One B lies 0.33 Å along the normal and 0.65 Å sideways from a site of N, with 2 B at 1.67 and 1.82 Å, 1 N at 1.75 Å and 1 Si at 2.13 Å. One Si lies 1.42 Å along the normal and 0.41 Å sideways from a site of N, with 3 B at 1.93, 2.00 and 2.13 Å. A site of B is empty. The sheet bends by 0.7 Å across the cell.", "Bader_charges_e": ["B +0.18", "Si +1.05"], "one_electron_levels_in_the_gap_eV": {"HSE06": ["0.09: filled, 83% on N, 17% on B", "0.13: filled, 82% on N, 18% on B", "0.26: filled, 82% on N, 17% on B", "0.54: filled, 82% on N, 18% on B", "0.69: filled, 79% on N, 21% on B", "1.04: filled, 79% on N, 20% on B", "2.36: filled, 67% on B, 18% on Si, 15% on N", "2.84: filled, 49% on B, 37% on Si, 15% on N", "3.20: filled, 54% on B, 27% on Si, 18% on N", "4.25: filled, 56% on B, 32% on Si, 11% on N"], "r²SCAN+rVV10 with spin–orbit coupling": ["0.11 (×2): filled", "0.15 (×2): filled", "0.28 (×2): filled", "0.55 (×2): filled", "0.72 (×2): filled", "1.04 (×2): filled", "2.22 (×2): filled", "2.64 (×2): filled", "3.05 (×2): filled", "3.90 (×2): filled"]}, "charge_correction_eV": 3.79, "nearest_atoms": ["B -0.61 0.58 0.52", "Si 0.65 -0.58 1.79", "B 0.76 1.66 0.02", "N -1.63 -0.76 0.03", "B -1.74 1.80 0.48", "B 0.78 -2.33 0.82", "B 2.19 -0.16 0.69", "B -1.60 -2.21 0.08", "N 0.77 3.21 0.05", "N -0.40 -3.03 0.28", "N 2.12 1.14 0.04", "N -1.71 3.29 0.42", "B -2.93 -0.19 -0.04", "N -3.02 1.23 0.08", "N 2.08 -3.08 0.66", "N 3.40 -0.95 0.46", "B -0.45 3.96 0.23", "B 3.33 -2.38 0.54"]}], "lowest_neutral_shapes_of_the_search": [{"method": "r²SCAN+rVV10, roughly, in the small cell", "above_the_lowest_eV": 0.0, "net_spin_μB": 0, "structure": "One Si lies 1.57 Å along the normal and 0.13 Å sideways from a site of N, with 3 B at 1.85, 2.00 and 2.06 Å. A site of N is empty, and around it B–B is 2.15, 2.86 and 2.94 Å, against 2.50 Å in the perfect sheet. The two sites are 2.50 Å apart. The sheet bends by 0.5 Å across the cell."}, {"method": "r²SCAN+rVV10, roughly, in the small cell", "above_the_lowest_eV": 0.29, "net_spin_μB": 0, "structure": "One Si lies 1.23 Å along the normal and 0.31 Å sideways from a site of N, with 3 B at 1.92 and 1.99 (×2) Å. A site of N is empty, and around it B–B is 1.89, 2.23 and 2.62 Å, against 2.50 Å in the perfect sheet. The two sites are 2.50 Å apart. Of the host's atoms, these have drawn together: B–B from 2.50 to 1.89 Å. The sheet bends by 0.5 Å across the cell."}, {"method": "r²SCAN+rVV10, roughly, in the small cell", "above_the_lowest_eV": 1.44, "net_spin_μB": 0, "structure": "One B lies 0.24 Å along the normal and 0.61 Å sideways from a site of N, with 2 B at 1.66 and 1.81 Å, 1 N at 1.71 Å and 1 Si at 1.97 Å. One Si lies 1.56 Å along the normal and 0.89 Å sideways from a site of N, with 2 B at 1.97 and 2.11 Å. From it, that site's other neighbours are 1 B at 2.70 Å. A site of B is empty. The sheet bends by 0.2 Å across the cell."}], "the_same_neutral_atoms_as_another_defect": {"lower_by_eV": {"HSE06": 0.47, "r²SCAN+rVV10": 0.46}, "method": "HSE06", "net_spin_μB": 0, "structure": "One B lies 0.75 Å along the normal and 0.14 Å sideways from a site of N, with 2 B at 1.63 and 1.68 Å and 1 Si at 1.91 Å. One Si lies 0.60 Å along the normal and 0.61 Å sideways from a site of B, with 1 N at 1.80 Å and 3 B at 1.91, 2.02 and 2.23 Å. A site of N is empty, and around it B–B is 2.81 Å, against 2.50 Å in the perfect sheet. The sheet bends by 0.8 Å across the cell."}, "run_times": ["r²SCAN+rVV10 single point in our DFT code (50 atoms): 9 s on 4 vCPUs (AMD EPYC).", "r²SCAN+rVV10 rough relaxations of the search, up to eight in turn, in our DFT code, 18 runs (49 atoms): 49 to 1,379 s each on 4 vCPUs (AMD EPYC 9755).", "relaxations with a learned potential, and not DFT (49 atoms): 7 s on one shared H100.", "r²SCAN+rVV10 single point in our DFT code, 7 runs (161 to 162 atoms): 28 to 231 s each on 16 vCPUs (AMD EPYC, AMD EPYC 9755, Intel Xeon 6975P-C, Intel Xeon Platinum 8488C).", "r²SCAN+rVV10 relaxation in our DFT code, 9 runs (161 atoms): 263 to 642 s each on 16 vCPUs (AMD EPYC 9755, Intel Xeon 6975P-C).", "HSE06 single point in our DFT code (162 atoms): 16 s on one H200.", "HSE06 relaxation in our DFT code, 12 runs (161 atoms): 14 to 47 s each on one H100.", "r²SCAN+rVV10 search for a lower electronic state in our DFT code, 6 runs (161 atoms): 181 to 360 s each on 16 vCPUs (AMD EPYC 9755, Intel Xeon 6975P-C).", "HSE06 search for a lower electronic state in our DFT code, 6 runs (161 atoms): 26 to 35 s each on one H100.", "screened hybrid single point in our DFT code (162 atoms): 33 s on one H200.", "screened hybrid single point with a search for a lower electronic state in our DFT code, 5 runs (161 atoms): 41 to 89 s each on one H100.", "rev-vdW-DF2 single point in our DFT code (162 atoms): 27 s on 16 vCPUs (AMD EPYC).", "rev-vdW-DF2 relaxation with a search for a lower electronic state in our DFT code, 5 runs (161 atoms): 169 to 557 s each on 16 vCPUs (AMD EPYC 9755, Intel Xeon 6975P-C).", "r²SCAN+rVV10 spin–orbit single point in our DFT code (162 atoms): 14 s on one H200.", "r²SCAN+rVV10 spin–orbit single point with a search for a lower electronic state in our DFT code, 5 runs (161 atoms): 11 to 24 s each on one H100."]}